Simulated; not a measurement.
{"formula": "Nd2GeB2O8", "space_group": "Pbcn", "property": "refractive index and optical absorption", "method": {"name": "r²SCAN by independent particles, moved to HSE06's gap, without excitons, local fields, phonons or spin–orbit coupling", "program": "our DFT code", "known_error": "We have no test with 4f electrons held in the core, and in our tests on 54 other crystals with direct gaps over 1.2 eV, it missed the refractive index measured below the gap by 3% on average."}, "notes": ["The 4f electrons of Nd are held in the core, so every transition from or to them is missing, and the real crystal can absorb light below these onsets.", "The onsets share the error of HSE06's gap. In our tests on 19 crystals other than halides to which it gave over 6 eV, HSE06 missed the measured gap, mostly an edge of absorption, by 0.65 eV on average, and was usually too narrow.", "The remaining notes are on the crystal's structure and ground state.", "Nd is calculated as trivalent, with its 4f electrons held in the core, so their moment and levels are left out. Its PAW file is pslibrary's, regenerated with an added f projector that was set by agreement with VASP.", "The gap in r²SCAN is usually too narrow, but the 4f levels that are left out, above all Pr's and Tb's, can really lie inside a wide gap, and make the real one narrower still."], "values": {"refractive_index_at_long_wavelengths": 1.84, "electronic_permittivity": 3.37, "refractive_index_at_589_nm": 1.86, "refractive_index_at_589_nm_by_polarisation": {"along a": 1.89, "along b": 1.84, "along c": 1.84}, "birefringence_at_long_wavelengths": 0.045, "birefringence_at_589_nm": 0.047, "abbe_number": 59, "onset_of_direct_absorption_at_1_per_μm_eV": 6.86, "onset_above_band_gap_eV": 0.3, "onset_of_direct_absorption_at_10_per_μm_eV": 7.37, "direct_absorption_at_589_nm_per_μm": 0, "efficiency_of_an_ideal_solar_cell_0.5_μm_thick_by_direct_absorption_percent": 0.0}, "structure": {"cell": {"a": 13.746, "b": 4.487, "c": 9.499}, "sites": [["Nd", "8d", 0.1405, 0.0431, 0.0263], ["Ge", "4c", 0, 0.5756, 0.25], ["B", "8d", 0.2002, 0.4663, 0.2956], ["O", "8d", 0.0046, 0.2063, 0.8994], ["O", "8d", 0.1061, 0.3499, 0.2335], ["O", "8d", 0.1923, 0.461, 0.4461], ["O", "8d", 0.2194, 0.2275, 0.7396]], "relaxed_in": "r²SCAN", "starting_structure": "a measured one from the Crystallography Open Database"}, "ground_state": {"method": "r²SCAN", "program": "our DFT code", "energy_above_hull_meV_per_atom": 0, "magnetic_order_without_4f_moments": "none"}, "notes_on_the_results": {"notes": ["Every transition is moved up by 1.15 eV, which makes the least direct gap 6.56 eV, as in HSE06. That is also its band gap.", "The transition across r²SCAN's least direct gap, at Γ, is weak: its Kane energy 2|p|²/m is 0.27 eV, as a mean over polarisations (0.00 along a, 0.81 along b and 0.00 along c). That is summed over the 2 transitions within about 0.03 eV of the lowest. The first transition at that point whose mean Kane energy is 1 eV or more lies 0.52 eV higher.", "Direct absorption that is under 1 per μm, but can still matter in a thick piece, begins at the least direct gap of 6.56 eV.", "Some polarisation reaches 1 per μm at 6.63 eV, and at 6.95 eV all of them do, a spread of 0.31 eV. By axis, it is first reached at 6.63 eV along a, 6.92 eV along b and 6.95 eV along c.", "Up to 14 eV, the mean ε₂, smoothed by 0.1 eV, has a peak of 4.7 at 10.6 eV."]}, "run_times": {"this_property": ["Our DFT code, HSE06 single point with band energies (52 atoms, 12 k-points, bands at 4 k-points): 4.9 min on 32 vCPUs (AMD EPYC).", "Our DFT code, r²SCAN single point with independent-particle optics (52 atoms, 36 k-points, 18-point k-mesh for the optics, 355 bands, k·p interpolation between the k-points): 74 s on 16 vCPUs (AMD EPYC).", "Our DFT code, r²SCAN single point with independent-particle optics (52 atoms, 36 k-points, 1 k-point for the optics, 129 empty bands): 37 s on 16 vCPUs (AMD EPYC).", "Together these used 3.1 vCPU-hours."]}}